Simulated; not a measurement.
{"formula": "LaNiSiH", "space_group": "P4/nmm", "property": "relaxed structure and formation energy", "method": {"name": "r²SCAN", "program": "dft", "known_error": "On compounds other than oxides and halides in our tests, it missed measured formation enthalpies by 0.06 eV per atom and volumes by 1.6% on average. Its competing phases and elements may have used any of our builds. Put on one zero, their energies agreed within 0.13 meV per atom in nine of ten, but about one magnetic run in fifty ended in another state."}, "notes": ["A learned potential took the relaxation's first steps, and DFT finished it. No distortion of lower symmetry was looked for, except any that an order of spins or orbitals brings, so the crystal may be unstable against one.", "The hull is built from a list of measured and predicted phases of these elements, in the same method. Most of those were relaxed by a learned potential and then loosely by DFT, which in a few left the potential's cell as it was.", "In our tests the cohesive energies of 22 transition metals missed by 0.4 eV per atom on average, and a compound carries its elements' errors in proportion.", "The states at the Fermi level are averaged over about 0.1 eV.", "The formation energy leaves out zero-point energy, which matters with so much hydrogen.", "Our list of phases has no other structure of this formula, so none was compared."], "structure": {"origin_choice": 2, "cell": {"a": 4.021, "c": 7.969}, "sites": [["La", "2c", 0.25, 0.25, 0.3224], ["Ni", "2a", 0.75, 0.25, 0], ["Si", "2c", 0.25, 0.25, 0.8624], ["H", "2b", 0.75, 0.25, 0.5]], "relaxed_in": "r²SCAN", "before_relaxation": {"source": "a calculated one, made by putting other elements into a structure from the Materials Project or the Crystallography Open Database and relaxing it with the learned potential PET-OMat", "space_group": "P4/nmm", "origin_choice": 2, "cell": {"a": 4.007, "c": 7.979}, "sites": [["La", "2c", 0.25, 0.25, 0.3236], ["Ni", "2a", 0.75, 0.25, 0], ["Si", "2c", 0.25, 0.25, 0.8584], ["H", "2b", 0.75, 0.25, 0.5]]}}, "values": {"formation_energy_eV_per_atom": -0.777, "energy_above_hull_meV_per_atom": 0, "cohesive_energy_eV_per_atom": 4.67, "band_gap_eV": 0.0, "states_at_fermi_level_per_eV_per_atom": 0.55, "unenhanced_sommerfeld_coefficient_mJ_per_K2_per_mol_of_atoms": 1.3, "density_g_per_cm3": 5.84, "volume_Å3_per_atom": 16.11, "magnetic_order": "none", "dimensions_of_bonding": 3, "is_polar": false, "nearest_neighbours_Å": {"Ni–Si": 2.29, "La–H": 2.46}, "neighbours": {"La": "4 H at 2.46 Å, 4 Si at 3.20 Å, 4 Ni at 3.26 Å and 8 La (4 at 4.01 and 4 at 4.02 Å) [1 more Si at 3.67 Å]", "Ni": "4 Si at 2.29 Å, 4 Ni at 2.84 Å and 4 La at 3.26 Å", "Si": "4 Ni at 2.29 Å and 4 La at 3.20 Å [1 more La at 3.67 Å]", "H": "4 La at 2.46 Å [HLa₄ tetrahedron]"}, "shortest_distances_of_other_pairs_Å": {"Si–Si": 3.59}, "lowest_mixture_of_other_formulas": [{"formula": "LaNi2Si2", "space_group": "I4/mmm", "share_of_atoms": 0.625, "formation_energy_eV_per_atom": -0.778, "structure_is_from": "the Materials Project"}, {"formula": "LaH2", "space_group": "Fm-3m", "share_of_atoms": 0.375, "formation_energy_eV_per_atom": -0.737, "structure_is_from": "the Materials Project"}], "energy_above_that_mixture_meV_per_atom": -14}, "notes_on_the_results": {"notes": ["Through its 4 H, La shares edges with 4 La, and corners with 4 La (La–H–La 110°). That count leaves out Ni and Si.", "The formation energy is relative to double hcp La, ferromagnetic fcc Ni, diamond Si and H₂ molecules.", "The relaxed crystal is itself among the listed phases, one built by analogy with a form of LaNiGeH.", "No lower state came from starting with parallel or opposed spins. The first, coarse run had moments, which died in the relaxation."]}, "run_times": {"relaxation_and_ground_state": ["r²SCAN single point, 9 runs (8 atoms): from 9 s (64 k-points, spin-polarised) to 21 s (294 k-points, spin-polarised, light settings) on 4 vCPUs (Intel Xeon), summing to 2.2 min.", "r²SCAN single point, 3 runs (16 atoms, spin-polarised, light settings): from 8 s (196 k-points) to 14 s (192 k-points) on 16 vCPUs (Intel Xeon), summing to 36 s.", "r²SCAN relaxation, 3 runs (8 atoms, 6 steps): from 11 s (648 k-points) to 19 s (294 k-points, spin-polarised) on 16 vCPUs, summing to 44 s.", "r²SCAN single point with band energies (8 atoms, 384 k-points, bands at 160 k-points): 18 s on 4 vCPUs (Intel Xeon).", "Together these used 31 vCPU-minutes."]}}